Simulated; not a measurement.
{"formula": "Bi", "space_group": "R-3m", "property": "dilute substitutional solute", "of": {"solute": "Ta"}, "method": {"name": "r²SCAN+rVV10 supercell, relaxed in a fixed cell and corrected for its strain", "program": "dft", "known_error": "In pure non-magnetic metals, plain r²SCAN missed 22 measured heats of solution by 0.13 eV on average and up to 0.5, 32 changes of volume by 0.6 Å³ and up to 3.8, with transition metals' the worst, and 18 bindings with a vacancy by 0.07 eV and up to 0.2, and all three heats at saturation were 0.3 to 0.7 eV too high."}, "notes": ["One atom of Ta took the place of one of Bi in a supercell of 50 atoms that repeats every 12.0 Å, and the atoms were relaxed in the fixed cell.", "No site between the atoms was calculated. Each relaxation kept its starting symmetry, so a lower form with less would have been missed. Zero-point motion and the entropy of vibrations are left out.", "The values leave out spin–orbit coupling."], "structure": {"cell": {"a": 4.52, "c": 12.042}, "sites": [["Bi", "6c", 0, 0, 0.2336]], "relaxed_in": "r²SCAN+rVV10", "starting_structure": "a measured one from the Crystallography Open Database"}, "values": {"replaces": "Bi", "heat_of_solution_from_its_element_eV": 3.05, "heat_of_solution_at_saturation_eV": 3.05, "change_of_volume_Å3_per_solute_atom": -19.7}, "ground_state": {"method": "r²SCAN+rVV10", "program": "dft", "energy_above_hull_meV_per_atom": 0, "magnetic_order": "none"}, "notes_on_the_results": {"notes": ["Its heat of solution is 3.05 eV, counted from bcc Ta (space group Im-3m). None of the compounds of Ta that were calculated would form first, so the heat at saturation is the same. The higher that is, the less dissolves.", "Relaxing moves the nearest atoms: 6 Bi by 0.05 to 0.76 Å inwards. By the cell's stress and the host's bulk modulus, each atom of Ta would shrink the crystal by 19.7 Å³, or 56% of a mean atom's volume. For the fixed cell's strain, 0.02 eV has been taken off its energy there. The Ta has next to no moment."]}, "run_times": {"this_property": ["Choice of a supercell: 4 s on 16 vCPUs (AMD EPYC).", "r²SCAN+rVV10 single point, 3 runs (2 atoms, 3,125 k-points): 7 to 12 s each on 4 vCPUs (AMD EPYC), summing to 29 s.", "r²SCAN+rVV10 single point, 2 runs (50 atoms): 2.5 min (5×5×5 k-mesh) and 4.0 min (3×3×3 k-mesh, spin-polarised) on 16 vCPUs (AMD EPYC).", "r²SCAN+rVV10 relaxation in a fixed cell, 2 runs (50 atoms, 3×3×3 k-mesh): 86 s (5 steps) and 2.9 min (11 steps) on 16 vCPUs (AMD EPYC).", "Together these used 2.9 vCPU-hours.", "Its runs, timed or not, include those on the perfect crystal, but not any shared ones behind its elements' energies and its competing phases."]}}